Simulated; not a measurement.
{"formula": "Y2MnTe4", "space_group": "Fd-3m", "property": "phonon spectrum", "method": {"name": "harmonic phonons by finite displacements in r²SCAN+rVV10", "program": "The DFT code for the forces and phonopy 4.13 for the interpolation, with our own scripts for the force constants and sums", "known_error": "In our tests of r²SCAN on magnetic insulators, mostly with a U, the highest optical frequency at Γ, without any longitudinal shift, was typically 1% from the measured one and at worst 35% (17 crystals), and the entropy, which lacks the spins' part, up to 22% too low (4)."}, "notes": ["The force constants are from frozen waves at 5 distinct wavevectors, on a superlattice that is at least 17 Å across.", "Its magnetic state has less symmetry than its space group, as has any distortion that comes with it, which can split modes, and where it makes two kinds of one named point, the softer is listed.", "The LO–TO splitting is from Born charges and ε∞ found by perturbation theory with PBEsol+U, on the crystal as relaxed in PBEsol+U, with a U of 3.9 eV on Mn, so the longitudinal modes and the highest frequency are less sure than the rest.", "The optical frequencies at Γ are without the shift of the longitudinal modes.", "The sums over the modes are given whether or not the crystal survives to each temperature, and leave out anharmonicity, thermal expansion and the spins' part.", "An instability between the calculated wavevectors could be missed, as could a weak one to a uniform strain.", "The Debye temperature is that of a Debye spectrum with the same mean frequency, and can lie far from the usual one, which rests on the sound waves.", "The dispersion's lines are in the reciprocal axes of the conventional cell, and run from Γ up to the wave that doubles the primitive cell. A point with * is interpolated, which is least sure for the lowest branches, and can make a real mode imaginary. At ζ = 0 the longitudinal modes have their shift for that direction. The moments make some equivalent directions unlike. Each line is only one of those, and its indices don't say which.", "The values leave out spin–orbit coupling.", "The remaining notes are on the crystal's structure and ground state.", "Without a U, the gap in r²SCAN+rVV10 of a compound with moments on an open d shell can be several times too narrow.", "With spin–orbit coupling a gap in r²SCAN+rVV10 is usually too narrow, so it needn't be nearer the real one than the gap without.", "r²SCAN+rVV10 can choose the wrong magnetic order, or give one to a crystal that really has none."], "caution": "The crystal's structure or ground state is in some doubt; see the notes after the results.", "structure": {"origin_choice": 2, "cell": {"a": 12.391}, "sites": [["Y", "16c", 0, 0, 0], ["Mn", "8b", 0.375, 0.375, 0.375], ["Te", "32e", 0.2476, 0.2476, 0.2476]], "relaxed_in": "r²SCAN+rVV10", "starting_structure": "a calculated one from the Alexandria database"}, "values": {"has_imaginary_modes": false, "highest_frequency_cm-1": 205, "optical_frequencies_at_gamma_cm-1": [41, 41, 41, 55, 55, 55, 62, 62, 88, 88, 88, 88, 88, 88, 88, 88, 110, 110, 110, 122, 135, 135, 135, 138, 138, 138, 145, 145, 148, 175, 175, 175, 180, 180, 180, 186, 186, 186, 199], "highest_longitudinal_frequency_at_gamma_cm-1": 205, "frequencies_at_zone_boundary_cm-1": {"L": [28, 28, 37, 41, 41, 55, 55, 59, 59, 68, 70, 75, 88, 88, 91, 93, 93, 94, 94, 97, 108, 108, 121, 131, 136, 136, 137, 143, 143, 154, 154, 168, 168, 172, 175, 176, 176, 177, 177, 182, 198, 202], "X": [35, 35, 41, 41, 54, 54, 58, 58, 61, 61, 80, 80, 87, 87, 88, 88, 95, 95, 96, 96, 105, 105, 120, 120, 136, 136, 142, 142, 155, 155, 165, 165, 170, 170, 175, 175, 175, 176, 179, 179, 192, 192]}, "dispersion_cm-1": {"(ζ, 0, 0)": {"ζ = 0": [0, 0, 0, 41, 41, 41, 55, 55, 56, 62, 62, 88, 88, 88, 88, 88, 88, 88, 88, 110, 110, 110, 122, 135, 135, 138, 138, 138, 145, 145, 148, 153, 175, 175, 180, 180, 180, 183, 186, 186, 199, 205], "ζ = 1/2*": [25, 25, 41, 41, 43, 45, 56, 57, 57, 60, 64, 87, 87, 88, 88, 89, 92, 92, 92, 105, 107, 107, 125, 129, 136, 136, 140, 144, 145, 145, 149, 162, 175, 175, 176, 176, 181, 181, 182, 186, 192, 200], "ζ = 1": [35, 35, 41, 41, 54, 54, 58, 58, 61, 61, 80, 80, 87, 87, 88, 88, 95, 95, 96, 96, 105, 105, 120, 120, 136, 136, 142, 142, 155, 155, 165, 165, 170, 170, 175, 175, 175, 176, 179, 179, 192, 192]}, "(ζ, ζ, 0)": {"ζ = 0": [0, 0, 0, 41, 41, 41, 55, 55, 56, 62, 62, 88, 88, 88, 88, 88, 88, 88, 88, 110, 110, 110, 122, 135, 135, 138, 138, 138, 145, 145, 148, 153, 175, 175, 180, 180, 180, 183, 186, 186, 199, 205], "ζ = 1/2*": [26, 35, 40, 42, 44, 53, 55, 57, 62, 62, 65, 78, 88, 90, 90, 91, 93, 94, 94, 99, 104, 108, 124, 126, 136, 138, 141, 142, 147, 148, 154, 167, 169, 175, 176, 177, 177, 177, 179, 189, 190, 199], "ζ = 1": [35, 35, 41, 41, 54, 54, 58, 58, 61, 61, 80, 80, 87, 87, 88, 88, 95, 95, 96, 96, 105, 105, 120, 120, 136, 136, 142, 142, 155, 155, 165, 165, 170, 170, 175, 175, 175, 176, 179, 179, 192, 192]}, "(ζ, ζ, ζ)": {"ζ = 0": [0, 0, 0, 41, 41, 41, 55, 55, 56, 62, 62, 88, 88, 88, 88, 88, 88, 88, 88, 110, 110, 110, 122, 135, 135, 138, 138, 138, 145, 145, 148, 153, 175, 175, 180, 180, 180, 183, 186, 186, 199, 205], "ζ = 1/4*": [18, 18, 39, 42, 42, 43, 56, 57, 58, 58, 63, 84, 88, 88, 89, 90, 90, 92, 92, 104, 109, 109, 126, 133, 136, 136, 137, 142, 142, 146, 146, 162, 175, 175, 178, 178, 180, 180, 180, 188, 195, 204], "ζ = 1/2": [28, 28, 37, 41, 41, 55, 55, 59, 59, 68, 70, 75, 88, 88, 91, 93, 93, 94, 94, 97, 108, 108, 121, 131, 136, 136, 137, 143, 143, 154, 154, 168, 168, 172, 175, 176, 176, 177, 177, 182, 198, 202]}}, "density_of_states": {"bin_width_cm-1": 20, "percent_of_modes": [0, 6, 15, 7, 19, 6, 11, 10, 18, 8, 1]}, "mean_frequency_cm-1": 114, "mean_frequency_by_element_cm-1": {"Y": 131, "Mn": 147, "Te": 98}, "debye_temperature_of_the_mean_frequency_K": 219, "widest_gap_cm-1": 10, "branch_groups": [{"branches": 22, "range_cm-1": [0, 110], "kinetic_energy_percent": {"Te": 78, "Y": 14}}, {"branches": 20, "range_cm-1": [120, 205], "kinetic_energy_percent": {"Y": 45, "Te": 34, "Mn": 21}}], "zero_point_energy_meV_per_atom": 21.3, "vibrational_free_energy_meV_per_atom": {"50 K": 20, "100 K": 13, "200 K": -15, "298 K": -54, "600 K": -220, "1000 K": -499}, "vibrational_entropy_J_per_K_mol_atoms": {"50 K": 7.6, "100 K": 18.6, "200 K": 33.8, "298 K": 43.3, "600 K": 60.4, "1000 K": 73.1}, "isochoric_heat_capacity_J_per_K_mol_atoms": {"50 K": 11.8, "100 K": 19.6, "200 K": 23.4, "298 K": 24.2, "600 K": 24.8, "1000 K": 24.9}, "isochoric_specific_heat_at_298_K_J_per_g_K": 0.228, "mean_on_site_force_constant_N_per_m": {"Y": 103, "Mn": 78, "Te": 86}, "rms_displacement_along_one_axis_at_298_K_Å": {"Y": 0.118, "Mn": 0.121, "Te": 0.117}, "rms_displacement_along_one_axis_at_0_K_Å": {"Y": 0.044, "Mn": 0.051, "Te": 0.042}}, "ground_state": {"method": "r²SCAN+rVV10", "program": "dft", "energy_above_hull_meV_per_atom": 28, "magnetic_order": "antiferromagnetic"}, "notes_on_the_results": {"notes": ["The zone's boundary is listed only where a wave doubles the cell. The softest mode there has 71% of its kinetic energy on Te and 26% on Y, and moves the atoms mostly across the wavevector.", "The forces are those of its calculated antiferromagnetic order at 0 K.", "The remaining notes are on the crystal's structure and ground state.", "The ground state's band edges weren't searched for again with spin–orbit coupling, so its gap with that may be too wide."]}, "run_times": {"this_property": ["r²SCAN+rVV10 single point, 65 runs (spin-polarised): from 1.8 min (28 atoms, 64 k-points) to 7.4 min (56 atoms, 32 k-points) on 16 vCPUs (AMD EPYC), summing to 4.6 h.", "PBEsol+U single point, 2 runs (28 atoms, 18 k-points, spin-polarised): 29 to 44 s each on 4 vCPUs (AMD EPYC).", "PBEsol+U single point, 2 runs (28 atoms, spin-polarised): 19 s (36 k-points) and 34 s (64 k-points) on 16 vCPUs (AMD EPYC).", "PBEsol+U search for the lowest filling of the orbitals (28 atoms, 4 k-points, spin-polarised, light settings): 21 s on 4 vCPUs (AMD EPYC).", "PBEsol+U relaxation (28 atoms, 36 k-points, spin-polarised, 5 steps): 40 s on 16 vCPUs (AMD EPYC).", "PBEsol+U single point with band energies, 2 runs (28 atoms, 36 k-points, spin-polarised): 30 s (bands at 4 k-points) and 76 s (bands at 52 k-points) on 16 vCPUs (AMD EPYC).", "PBEsol+U DFPT permittivity and Born charges with their ground state (28 atoms, 36 k-points, further k-points of its own for the field's response, spin-polarised): 19 min on 16 vCPUs (AMD EPYC).", "phonopy, phonon spectrum and thermal properties from given force constants (14 atoms): 3 s on 4 vCPUs (AMD EPYC).", "phonopy, phonon density of states from given force constants (14 atoms): 2 s on 4 vCPUs (AMD EPYC).", "phonopy, phonon dispersion from given force constants (14 atoms): 2 s on 4 vCPUs (AMD EPYC).", "Together these used 79 vCPU-hours."]}}